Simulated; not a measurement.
{"formula": "Cs2CuCmCl6", "space_group": "Fm-3m", "property": "effective masses", "method": {"name": "r²SCAN+rVV10 without spin–orbit coupling or phonons, as the bare bands' conductivity masses, averaged over each edge's carriers at 300 K", "program": "The DFT code and BoltzTraP2 26.3.1", "known_error": "We have no test on magnets or on bands as narrow as its electrons', whose masses depend strongly on the functional, and whose real carriers often hop as small polarons."}, "notes": ["The distance to the next band is the least at one k-point, among the states within 0.1 eV of the edge.", "The masses are averaged over magnetic domains.", "Spin–orbit coupling splits a degenerate valence top, and in our tests on nine cubic crystals made the holes' density-of-states mass 1.8 times lighter.", "The moments are held in their order, which a real crystal may have lost at 300 K. Another order, even of nearly the same energy, can halve or double a heavy mass.", "Values are capped at 50 mₑ. A heavier mass is only rough, and the interpolation's noise can make it far too light.", "In reality an actinide's 5f bands are much changed by spin–orbit coupling and by correlation, which are left out, so the figures for any edge that is made of them are only a rough guide.", "The remaining notes are on the crystal's structure and ground state.", "Nearly all the compounds of Cm from which the hull is built are copies of like elements' compounds, so a missing competing phase is likelier than usual.", "r²SCAN binds monovalent Cu in halides too weakly against divalent Cu and the metal, by 0.3 to 0.5 eV for each Cu atom in our tests against measurement. So it makes the real CuCl, CuBr and CuI unstable, and halides with less Cu too stable.", "The gap of a halide in r²SCAN+rVV10 is typically 25 to 35% too narrow, by our tests.", "With spin–orbit coupling a gap in r²SCAN+rVV10 is usually too narrow, so it needn't be nearer the real one than the gap without.", "r²SCAN+rVV10 can choose the wrong magnetic order, or give one to a crystal that really has none."], "caution": "Some of these results are doubtful; see the notes after them.", "structure": {"cell": {"a": 10.421}, "sites": [["Cs", "8c", 0.25, 0.25, 0.25], ["Cu", "4a", 0, 0, 0], ["Cm", "4b", 0.5, 0.5, 0.5], ["Cl", "24e", 0.242, 0, 0]], "relaxed_in": "r²SCAN+rVV10", "starting_structure": "a guess, made by putting other elements into another crystal's structure, with its cell estimated from like compounds, by learned potentials and a fit to DFT's volumes"}, "values": {"electron_mass_mₑ": "over 50", "electron_density_of_states_mass_mₑ": 24, "effective_density_of_conduction_states_at_300_K_per_cm3": 2.9e+21, "distance_to_the_next_conduction_band_of_its_spin_eV": 0.15, "hole_mass_mₑ": 2.9, "hole_density_of_states_mass_mₑ": 14, "effective_density_of_valence_states_at_300_K_per_cm3": 1.3e+21, "distance_to_the_next_valence_band_of_its_spin_eV": 0.0}, "ground_state": {"method": "r²SCAN+rVV10", "program": "dft", "energy_above_hull_meV_per_atom": 25, "magnetic_order": "antiferromagnetic", "kind_of_order_is_decided_in_this_method": false}, "notes_on_the_results": {"notes": ["Electrons: 2500 mₑ in all directions. Their density-of-states mass, with all bands and valleys, is 23.6 mₑ. At the edge's own wavevector, the next band of its spin lies 0.17 eV higher. Among the states within 0.1 eV of the edge, that vertical distance falls to about 0.15 eV.", "Two bands of one spin meet at the valence top, to within 5 meV.", "HSE06 puts a band edge in another valley, so the masses may differ from these.", "The gap of these bands, 1.81 eV, is well under HSE06's, 4.23, so their edges may be other states than the real ones, or have other shapes.", "The magnetic cell is twice as large as the crystal's primitive cell. That folds the bands, so the next band can be the same one, brought from another wavevector.", "The remaining notes are on the crystal's structure and ground state.", "The magnetic order is undecided, since the lowest states are too close to rank with confidence. The spins lie 7.4 Å or more apart and hardly couple, so they would be paramagnetic at all but the lowest temperatures."]}, "run_times": {"this_property": ["r²SCAN+rVV10 single point with band energies, 6 runs (20 atoms, 64 k-points, spin-polarised): from 28 s (bands at 2 k-points) to 11 min (bands at 320 k-points) on 16 vCPUs (Intel Xeon), summing to 26 min.", "BoltzTraP2, band interpolation and Boltzmann transport (20 atoms, 22 bands, 354 irreducible k-points): 5 s on 4 vCPUs (AMD EPYC).", "Together these used 6.9 vCPU-hours."]}}